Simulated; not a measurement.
{"formula": "Y2Cu2O5", "space_group": "Pnma", "property": "surface energy and band edges", "of": {"face": "(0 1 0)", "terminations": ["2 O, with Y at 0.73 Å beneath it as cut", "Cu2O, with 2 O at 1.81 Å beneath it as cut"]}, "method": {"name": "r²SCAN on a slab", "program": "dft"}, "notes": ["Those differ slightly, which adds to the error of any difference between the runs, and can by itself fail a check.", "The cut breaks 9.0 Cu–O (1.83 to 1.84 Å) and 4.5 Y–O (2.55 Å) bonds per nm², for the two new faces together.", "The slab's two sides differ, so its energy and stress are their means, and any pair of numbers is in the order of the terminations.", "The slab is bare and stoichiometric. A learned potential (PET-OMat) chose its cut.", "The remaining notes are on the crystal's structure and ground state.", "A real form can lie above another if it is made at high pressure or temperature. DFT can also misrank two forms, as r²SCAN puts rutile above anatase, and hcp Co above bcc.", "r²SCAN can choose the wrong magnetic order, or give one to a crystal that really has none."], "caution": "Some of these results are doubtful; see the notes after them.", "values": {"mean_surface_energy_J_per_m2": null, "ionisation_energy_eV": null, "electron_affinity_eV": null}, "structure": {"cell": {"a": 6.199, "b": 11.181, "c": 7.133}, "sites": [["Y", "8d", 0.2483, 0.0223, 0.1201], ["Cu", "4c", 0.4096, 0.25, 0.881], ["Cu", "4c", 0.4301, 0.25, 0.3521], ["O", "4c", 0.251, 0.25, 0.1174], ["O", "8d", 0.0683, 0.5874, 0.3568], ["O", "8d", 0.0983, 0.588, 0.8882]], "relaxed_in": "r²SCAN", "starting_structure": "a measured one from the Crystallography Open Database", "slab": {"atoms": 144, "thickness_A": 22.4, "surface_cell": {"a": 6.2, "b": 14.27, "gamma": 90.0}}}, "ground_state": {"method": "r²SCAN", "program": "dft", "energy_above_hull_meV_per_atom": 47, "magnetic_order": "antiferromagnetic"}, "notes_on_the_results": {"notes": ["As cut, the slab has an electric field inside, from a polar cut or from charge that passes between its sides, and it wasn't relaxed. Another termination of this face needn't have one. Such a field tilts a slab's levels, and makes its energy depend on its thickness. So its figures are unreliable, and none is given as a value.", "The remaining notes are on the crystal's structure and ground state.", "Another structure of this formula, a measured one (COD 1539599) in space group Pna2_1, lies 16 meV per atom below the crystal.", "Without a U, the gap in r²SCAN of a compound with moments on an open d shell can be several times too narrow."], "on_the_method": {"known_error": "None applies, since it gives no value."}}, "run_times": {"this_property": ["The learned potential PET-OMat, first guess at the structure, which DFT may not use (72 atoms): 21 s on 4 vCPUs (AMD EPYC).", "The learned potential PET-OMat, screening and relaxations of candidate slabs, 5 runs: from 10 s (at most 96 atoms) to 8.4 min (at most 200 atoms, 4 faces) on 16 vCPUs (AMD EPYC), summing to 17 min.", "r²SCAN relaxation in a fixed cell, 5 runs (spin-polarised, cell with vacuum): from 2.8 min (144 atoms, 4 k-points, 5 steps) to 16 min (144 atoms, 8 k-points, 13 steps) on 16 vCPUs, summing to 32 min.", "r²SCAN relaxation in a fixed cell (216 atoms, 4 k-points, spin-polarised, cell with vacuum, 5 steps): 3.3 min on 32 vCPUs (AMD EPYC).", "r²SCAN single point, 12 runs: from 29 s (72 atoms, 6 k-points, cell with vacuum) to 14 min (216 atoms, 10 k-points, spin-polarised, cell with vacuum) on 16 vCPUs (AMD EPYC), summing to 47 min.", "r²SCAN single point (144 atoms, 36 k-points, spin-polarised, cell with vacuum): 27 min on 32 vCPUs (Intel Xeon).", "r²SCAN single point with band energies, 5 runs (spin-polarised): from 25 s (72 atoms, 9 k-points, bands at 1 k-point) to 21 min (216 atoms, 10 k-points, bands at 10 k-points, cell with vacuum) on 16 vCPUs, summing to 49 min.", "r²SCAN relaxation in a fixed cell, with its SCF unconverged (72 atoms, 8 k-points, spin-polarised, cell with vacuum, 2 steps): 41 min on 16 vCPUs (AMD EPYC).", "r²SCAN relaxation in a fixed cell (72 atoms, 8 k-points, spin-polarised, cell with vacuum, 9 steps): 2.0 h on 32 vCPUs (AMD EPYC).", "HSE06 single point with band energies (72 atoms, 9 k-points, bands at 3 k-points, spin-polarised): 2.7 min on 32 vCPUs (AMD EPYC).", "HSE06 single point (72 atoms, 6 k-points, cell with vacuum): 3.4 h on 16 vCPUs (AMD EPYC).", "Together these used 184 vCPU-hours.", "These runs were for 4 cuts of its faces together."]}}